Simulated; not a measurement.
{"subject": "4H-SiC with Al on 6.25% of the C sites (3.0×10²¹ cm⁻³)", "series": ["Dopants on 6.25% of the C sites of 4H-SiC (3.0×10²¹ cm⁻³)", "Al on C in 4H-SiC"], "host": {"name": "4H-SiC", "space_group": "P6_3mc", "conventional_vectors_ang": {"a": [1.539, -2.665, 0.0], "b": [-3.078, 0.0, 0.0], "c": [0.0, 0.0, -10.077]}, "about": "Its lattice was relaxed beforehand in our DFT code, with r²SCAN.", "conduction_edge_at": "M", "valence_edge_at": "Γ"}, "cell": {"about": "One neutral dopant in a periodic cell with the undoped lattice, so the dopants form an ordered array, all of them substitutional, with no pairs, clusters or compensating defects. It doesn't show whether so much can be dissolved, or how much of it would be active in a real sample. In particular, one neutral dopant can't form a negative DX centre by taking another's electron.", "formula": "Si16C15Al", "nearest_dopants_apart_ang": 6.2, "vectors_ang": [[6.156, 0.0, 0.0], [-3.078, 5.331, 0.0], [0.0, 0.0, 10.077]]}, "structure": {"method": "r²SCAN in VASP 6.6.1 (our patched build), on a k-mesh of 4×4×4, shifted off Γ, with our own optimiser. PBEsol first relaxed 12 starts with no symmetry in a cell of 72 atoms: the dopant on each of the 2 distinct sites, and on the best one or two, with its neighbours moved out or in, with a bond broken in either of two ways, and shaken. r²SCAN then relaxed the lowest few there, each with the symmetry that it nearly had, and the best once more with no symmetry and a bond stretched. The lowest, and up to three others that might be lower at this concentration, were then relaxed in this cell. A form with less symmetry is taken only if it's lower by about 0.03 eV. In r²SCAN, a dopant whose valence differs from the replaced atom's began with a moment, and unless one is given lost it, or was lower without it. A hybrid's own relaxation, which wasn't run, might trap a carrier that this leaves free.", "site": "C 2b, beside 4 Si (hexagonal)", "point_group": "3m", "keeps_the_site's_symmetry": true, "dopant's_move_ang": 0.09, "bonds_ang": ["Si 2.166", "Si 2.173", "Si 2.173", "Si 2.173"], "the_replaced_atom's_bonds_ang": ["Si 1.883", "Si 1.883", "Si 1.883", "Si 1.895"], "atoms_near_the_dopant_ang": ["Al 0.000 0.000 0.000", "Si 0.000 0.000 -2.166", "Si 1.725 0.996 0.868", "Si -1.725 0.996 0.868", "Si 0.000 -1.992 0.868"], "other_forms": [{"energy_over_it_eV": 0.1, "site": "C 2a, beside 4 Si (quasi-cubic)", "point_group": "3m", "keeps_the_site's_symmetry": true, "dopant's_move_ang": 0.12, "bonds_ang": ["Si 2.141", "Si 2.171", "Si 2.171", "Si 2.171"]}], "notes": ["Another site or form lies close, and the other methods might prefer it."]}, "lattice_strain": {"method": "r²SCAN in VASP 6.6.1 (our patched build): the doped cell's stress, less the undoped cell's and corrected for the plane waves' cutoff and the forces left on its atoms, over the host's stiffness. This is the strain that would free the cell, to first order, averaged over the dopant's orientations. It includes the free carriers' own effect. The bands below are at the undoped lattice, and the gap's further change is the undoped host's under this strain, in r²SCAN.", "known_error": "Against measured lattices, for 17 dopants in Si, Ge, diamond, GaAs, GaSb and two oxides, the median error in the strain over the dopants' density was 0.25 Å³, or 9%, with every sign right, which passed our check. In those oxides, Nb's in SrTiO₃ was 1% too large, and Sn's in In₂O₃ 37% too small. It has no layered host.", "mean_linear_strain_percent": 1.874, "by_axis_percent": {"across c": 1.437, "along c": 2.746}, "linear_strain_over_the_dopants'_density_ang3": 6.2, "gap's_further_change_eV": -0.107}, "bands": {"method": "Each method is a self-consistent run in VASP 6.6.1 (our patched build) on the structure above, with a Gaussian smearing of 0.08 eV and no spin–orbit coupling. Our own script unfolds its orbitals by projecting them on the host's Bloch states. A doped cell's band edge is where most of the weight of the host's edge state has gone, so the dopant's own states may lie in the gap beyond it. Where the dopant splits degenerate states, an edge or valley is the mean of those that fold onto one k-point of the cell. Changes are from the same cell with no dopant, and an edge's own shift is against the mean potential at the cores of the host's atoms beyond the dopant's neighbours. A share on an atom is that of the weight within all the atoms' spheres. Carriers count as free where over half of their orbital (or 35%, if that gives a whole number of them) lies on the host's few states nearest the edge, or nearly all on its nearest dozen, and the edge itself holds some. Two filled orbitals that share one such state evenly count as one. The plane waves reach 430 eV, with the PAW files Al_GW, C_GW and Si_GW. Levels are from the doped cell's valence edge, and their ranges are over the k-points that were run. The dopant's own are the states with over a quarter of their weight on it, within the energies that were looked at. For these levels, an edge that isn't well defined is taken as the undoped cell's, aligned by the potential at the cores, or, in a cell with no free carriers or partly filled band, as its lowest empty level, if that is higher.", "known_error": "Which of a dopant's carriers are bound, and its own levels, weren't checked against measurements, and one dopant in a cell can't be a mixture of charge states. Mo on 6.25% of In₂O₃'s In sites has no free electrons here in HSE06, though measured Mo-doped films have 2 to 5×10²⁰ cm⁻³. In our tests on F in ZnO and Al in Si, a cutoff of 620 eV with finer grids moved the meta-GGAs' change of gap, Fermi level and mass by at most 1%. For Al in 54 atoms of Si, a finer k-mesh moved HSE06's by 3%, 1% and under 1%. The array's shape matters. For 147 dopants in two shapes of cell, scaled to one concentration, r²SCAN's change of gap differed by a median of 0.012 eV (28% of it), and for one in ten by over 0.04 eV, or more than its own size.", "HSE06, a screened hybrid": {"k_mesh": "3×3×3, through Γ", "spin": "It was started with a moment, and the array's moments are all parallel. An edge's level is the two spins' mean.", "outcome": "It gives no free carriers to the host's bands. The Fermi level lies in a partly filled band of the dopant's own making.", "moment_bohr_magnetons": {"cell": 0.78, "in_the_dopant's_sphere": 0.14, "in_its_neighbours'": 0.19}, "undoped_gap_eV": 3.137, "conduction_edge": {"note": "It isn't well defined, since the dopant spreads its weight over levels that lie well apart.", "split_in_the_minority_spin_between": [{"shift_eV": -0.41, "weight_percent": 12}, {"shift_eV": -0.012, "weight_percent": 48}, {"shift_eV": 0.029, "weight_percent": 12}, {"shift_eV": 0.552, "weight_percent": 16}]}, "valence_edge": {"shift_eV": -0.287, "weight_kept_percent": 69, "on_the_dopant_percent": 0.3, "split_in_the_majority_spin_between": [{"shift_eV": -0.294, "weight_percent": 69}, {"shift_eV": 2.493, "weight_percent": 16}], "minority_spin_over_majority_eV": 0.014}, "valence_band_at_the_level_that_one_hole_for_each_dopant_would_reach": {"slope_over_the_undoped_band's": 0.76, "at_each_pair_of_k_points": [0.9, 0.61, 0.85, 0.72], "with_only_the_seven_nearest_put_down_to_the_array": 0.75, "with_the_array's_own_slowing": 0.6, "weight_kept_percent": 64, "on_the_dopant_percent": 0.2, "on_the_replaced_atom_when_undoped_percent": 4.6}, "impurity_bands_in_the_gap": [{"spin": "majority", "range_at_its_few_k_points_eV": [-0.4, 1.13], "on_the_dopant_percent": 21, "on_its_neighbours_percent": 36, "can_hold_electrons": 1}, {"spin": "minority", "range_at_its_few_k_points_eV": [0.11, 1.17], "on_the_dopant_percent": 20, "on_its_neighbours_percent": 36, "can_hold_electrons": 1}, {"spin": "majority", "range_at_its_few_k_points_eV": [0.98, 2.8], "on_the_dopant_percent": 23, "on_its_neighbours_percent": 32, "can_hold_electrons": 1}, {"spin": "minority", "range_at_its_few_k_points_eV": [1.11, 3.18], "on_the_dopant_percent": 22, "on_its_neighbours_percent": 33, "can_hold_electrons": 1}, {"spin": "majority", "range_at_its_few_k_points_eV": [1.18, 2.8], "on_the_dopant_percent": 24, "on_its_neighbours_percent": 37, "can_hold_electrons": 1}, {"spin": "minority", "range_at_its_few_k_points_eV": [1.77, 3.61], "on_the_dopant_percent": 24, "on_its_neighbours_percent": 38, "can_hold_electrons": 1}], "energies_looked_at_eV": [-1.1, 6.9], "notes": ["Its k-mesh is too coarse to give a wide band's mean level or filling, and may part one such band into several entries."]}, "r²SCAN, a meta-GGA": {"k_mesh": "6×6×6, shifted off Γ", "spin": "It was started with a moment, and the array's moments are all parallel. An edge's level is the two spins' mean.", "outcome": "It gives no free carriers to the host's bands. The Fermi level lies in a partly filled band of the dopant's own making.", "moment_bohr_magnetons": {"in_the_dopant's_sphere": 0.03, "in_its_neighbours'": 0.04}, "undoped_gap_eV": 2.605, "conduction_edge": {"note": "It isn't well defined, since the dopant spreads its weight over levels that lie well apart.", "split_in_the_majority_spin_between": [{"shift_eV": -1.818, "weight_percent": 8}, {"shift_eV": -0.44, "weight_percent": 10}, {"shift_eV": -0.166, "weight_percent": 28}, {"shift_eV": 0.015, "weight_percent": 11}, {"shift_eV": 0.21, "weight_percent": 9}, {"shift_eV": 0.389, "weight_percent": 29}]}, "valence_edge": {"shift_eV": -0.275, "weight_kept_percent": 70, "on_the_dopant_percent": 0.3, "split_in_the_majority_spin_between": [{"shift_eV": -0.276, "weight_percent": 70}, {"shift_eV": 2.439, "weight_percent": 11}, {"shift_eV": 2.994, "weight_percent": 8}], "minority_spin_over_majority_eV": 0.002}, "valence_band_at_the_level_that_one_hole_for_each_dopant_would_reach": {"slope_over_the_undoped_band's": 0.76, "at_each_pair_of_k_points": [0.9, 0.61, 0.86, 0.71], "with_only_the_seven_nearest_put_down_to_the_array": 0.74, "with_the_array's_own_slowing": 0.6, "weight_kept_percent": 64, "on_the_dopant_percent": 0.2, "on_the_replaced_atom_when_undoped_percent": 4.6}, "impurity_bands_in_the_gap": [{"spin": "majority", "mean_eV": 0.45, "range_eV": [-0.24, 1.06], "filled_percent": 100, "on_the_dopant_percent": 20, "on_its_neighbours_percent": 35, "can_hold_electrons": 1}, {"spin": "minority", "mean_eV": 0.49, "range_eV": [-0.18, 1.07], "filled_percent": 100, "on_the_dopant_percent": 20, "on_its_neighbours_percent": 35, "can_hold_electrons": 1}, {"spin": "majority", "mean_eV": 1.42, "range_eV": [0.98, 2.66], "filled_percent": 97, "on_the_dopant_percent": 22, "on_its_neighbours_percent": 33, "can_hold_electrons": 1}, {"spin": "minority", "mean_eV": 1.46, "range_eV": [0.99, 2.66], "filled_percent": 93, "on_the_dopant_percent": 22, "on_its_neighbours_percent": 33, "can_hold_electrons": 1}, {"spin": "majority", "mean_eV": 2.13, "range_eV": [1.22, 2.83], "filled_percent": 60, "on_the_dopant_percent": 24, "on_its_neighbours_percent": 38, "can_hold_electrons": 1}, {"spin": "minority", "mean_eV": 2.22, "range_eV": [1.3, 2.92], "filled_percent": 50, "on_the_dopant_percent": 24, "on_its_neighbours_percent": 38, "can_hold_electrons": 1}], "energies_looked_at_eV": [-1.1, 6.4]}, "TASK, a meta-GGA made for band gaps": {"k_mesh": "6×6×6, shifted off Γ", "spin": "It was started with a moment, and the array's moments are all parallel. An edge's level is the two spins' mean.", "outcome": "It gives no free carriers to the host's bands. The Fermi level lies in a partly filled band of the dopant's own making.", "moment_bohr_magnetons": {"in_the_dopant's_sphere": 0.09, "in_its_neighbours'": 0.12}, "undoped_gap_eV": 2.955, "conduction_edge": {"note": "It isn't well defined, since the dopant spreads its weight over levels that lie well apart.", "split_in_the_minority_spin_between": [{"shift_eV": -2.058, "weight_percent": 8}, {"shift_eV": -0.507, "weight_percent": 12}, {"shift_eV": -0.122, "weight_percent": 34}, {"shift_eV": 0.021, "weight_percent": 10}, {"shift_eV": 0.297, "weight_percent": 9}, {"shift_eV": 0.457, "weight_percent": 23}]}, "valence_edge": {"shift_eV": -0.278, "weight_kept_percent": 70, "on_the_dopant_percent": 0.3, "split_in_the_majority_spin_between": [{"shift_eV": -0.282, "weight_percent": 70}, {"shift_eV": 2.572, "weight_percent": 14}], "minority_spin_over_majority_eV": 0.008}, "valence_band_at_the_level_that_one_hole_for_each_dopant_would_reach": {"slope_over_the_undoped_band's": 0.76, "at_each_pair_of_k_points": [0.9, 0.61, 0.86, 0.71], "with_only_the_seven_nearest_put_down_to_the_array": 0.74, "with_the_array's_own_slowing": 0.6, "weight_kept_percent": 64, "on_the_dopant_percent": 0.2, "on_the_replaced_atom_when_undoped_percent": 4.6}, "impurity_bands_in_the_gap": [{"spin": "majority", "mean_eV": 0.46, "range_eV": [-0.31, 1.15], "filled_percent": 100, "on_the_dopant_percent": 20, "on_its_neighbours_percent": 34, "can_hold_electrons": 1}, {"spin": "minority", "mean_eV": 0.62, "range_eV": [-0.06, 1.18], "filled_percent": 100, "on_the_dopant_percent": 20, "on_its_neighbours_percent": 35, "can_hold_electrons": 1}, {"spin": "majority", "mean_eV": 1.47, "range_eV": [1.03, 2.91], "filled_percent": 97, "on_the_dopant_percent": 22, "on_its_neighbours_percent": 32, "can_hold_electrons": 1}, {"spin": "minority", "mean_eV": 1.64, "range_eV": [1.1, 2.95], "filled_percent": 84, "on_the_dopant_percent": 22, "on_its_neighbours_percent": 33, "can_hold_electrons": 1}, {"spin": "majority", "mean_eV": 2.17, "range_eV": [1.24, 2.91], "filled_percent": 77, "on_the_dopant_percent": 24, "on_its_neighbours_percent": 38, "can_hold_electrons": 1}, {"spin": "minority", "mean_eV": 2.48, "range_eV": [1.49, 3.25], "filled_percent": 41, "on_the_dopant_percent": 24, "on_its_neighbours_percent": 38, "can_hold_electrons": 1}], "energies_looked_at_eV": [-1.1, 6.7]}, "LAK, a meta-GGA made for gaps and bonding": {"k_mesh": "6×6×6, shifted off Γ", "spin": "It was started with a moment, and the array's moments are all parallel. An edge's level is the two spins' mean.", "outcome": "It gives no free carriers to the host's bands. The Fermi level lies in a partly filled band of the dopant's own making.", "moment_bohr_magnetons": {"in_the_dopant's_sphere": 0.09, "in_its_neighbours'": 0.12}, "undoped_gap_eV": 3.008, "conduction_edge": {"note": "It isn't well defined, since the dopant spreads its weight over levels that lie well apart.", "split_in_the_minority_spin_between": [{"shift_eV": -2.13, "weight_percent": 7}, {"shift_eV": -0.629, "weight_percent": 11}, {"shift_eV": -0.212, "weight_percent": 24}, {"shift_eV": -0.092, "weight_percent": 11}, {"shift_eV": 0.215, "weight_percent": 11}, {"shift_eV": 0.351, "weight_percent": 32}]}, "valence_edge": {"shift_eV": -0.273, "weight_kept_percent": 70, "on_the_dopant_percent": 0.3, "split_in_the_majority_spin_between": [{"shift_eV": -0.276, "weight_percent": 70}, {"shift_eV": 2.499, "weight_percent": 16}], "minority_spin_over_majority_eV": 0.008}, "valence_band_at_the_level_that_one_hole_for_each_dopant_would_reach": {"slope_over_the_undoped_band's": 0.76, "at_each_pair_of_k_points": [0.89, 0.61, 0.85, 0.71], "with_only_the_seven_nearest_put_down_to_the_array": 0.74, "with_the_array's_own_slowing": 0.6, "weight_kept_percent": 64, "on_the_dopant_percent": 0.2, "on_the_replaced_atom_when_undoped_percent": 4.6}, "impurity_bands_in_the_gap": [{"spin": "majority", "mean_eV": 0.45, "range_eV": [-0.27, 1.13], "filled_percent": 100, "on_the_dopant_percent": 20, "on_its_neighbours_percent": 35, "can_hold_electrons": 1}, {"spin": "minority", "mean_eV": 0.6, "range_eV": [-0.04, 1.15], "filled_percent": 100, "on_the_dopant_percent": 20, "on_its_neighbours_percent": 35, "can_hold_electrons": 1}, {"spin": "majority", "mean_eV": 1.44, "range_eV": [1.02, 2.8], "filled_percent": 97, "on_the_dopant_percent": 23, "on_its_neighbours_percent": 33, "can_hold_electrons": 1}, {"spin": "minority", "mean_eV": 1.59, "range_eV": [1.08, 2.87], "filled_percent": 85, "on_the_dopant_percent": 23, "on_its_neighbours_percent": 34, "can_hold_electrons": 1}, {"spin": "majority", "mean_eV": 2.11, "range_eV": [1.22, 2.8], "filled_percent": 78, "on_the_dopant_percent": 25, "on_its_neighbours_percent": 38, "can_hold_electrons": 1}, {"spin": "minority", "mean_eV": 2.42, "range_eV": [1.47, 3.15], "filled_percent": 41, "on_the_dopant_percent": 25, "on_its_neighbours_percent": 39, "can_hold_electrons": 1}], "energies_looked_at_eV": [-1.1, 6.8]}}, "run_times": ["PBEsol relaxation of a doped cell in VASP, 12 runs (72 atoms): 144 to 436 s each on 8 vCPUs (AMD EPYC, Intel Xeon).", "r²SCAN relaxation of a doped cell in VASP, 3 runs (72 atoms): 792 to 1,949 s each on 32 vCPUs (AMD EPYC).", "r²SCAN relaxation of a doped cell in VASP, 3 runs (32 atoms): 200 to 422 s each on 16 vCPUs (AMD EPYC).", "r²SCAN bands of the doped cell in VASP, 2 runs (32 atoms): 302 to 510 s each on 16 vCPUs (AMD EPYC, Intel Xeon).", "r²SCAN stress of the doped cell in VASP (32 atoms): 973 s on 16 vCPUs (AMD EPYC).", "r²SCAN stress of the undoped cell in VASP (32 atoms): 356 s on 8 vCPUs (AMD EPYC).", "r²SCAN bands of the undoped cell in VASP (32 atoms): 273 s on 16 vCPUs (AMD EPYC).", "TASK bands of the doped cell in VASP (32 atoms): 336 s on 16 vCPUs (AMD EPYC).", "TASK bands of the undoped cell in VASP (32 atoms): 195 s on 16 vCPUs (AMD EPYC).", "LAK bands of the doped cell in VASP (32 atoms): 470 s on 16 vCPUs (AMD EPYC).", "LAK bands of the undoped cell in VASP (32 atoms): 272 s on 16 vCPUs (AMD EPYC).", "HSE06 bands of the doped cell in VASP (32 atoms): 2,218 s on 32 vCPUs (AMD EPYC).", "HSE06 bands of the undoped cell in VASP (32 atoms): 653 s on 32 vCPUs (AMD EPYC)."]}